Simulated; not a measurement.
{"formula": "Cu12Sb4S13", "space_group": "I-43m", "property": "orbital make-up of the electronic states", "method": {"name": "r²SCAN, with Löwdin's projections of the states", "program": "our DFT code", "known_error": "In our tests on 61 crystals, our DFT code and VASP agreed within 0.05 eV on a centre and 1 point on a share nine times in ten, but another choice of orbitals often changes a share by 10 to 60% of itself, and typically moves a centre by 0.1 eV, or by 0.3 for an early metal's d and 0.7 for a metal's p."}, "notes": ["Our DFT code projects the states on free atoms' orbitals, made orthogonal by Löwdin's method, and our own script averages over energy, so counts and shares are approximate.", "A shell's centre is the mean energy of the middle 80% of its filled states, over all its element's atoms, and its marks are the means around their 10% and 90% points. Its count includes its share of the bonds, so a formally empty shell has one too.", "Energies are from the Fermi level, and states are counted down to −12 eV, or −17 for Sb 5s, Sb 5p and S 3p. A shell may have gaps between its marks, so its centre is a mean and needn't be a level. Weight in a distant band can pull a mark far out, and the centre too.", "Densities of states are of both spins, and are converged to about 5%, except beside narrow peaks and in dips. Those at the Fermi level are averaged over about 0.1 eV, so beside a steep edge they take in its tail.", "The rest of the states lies in shells that aren't named, such as most elements' outer s, or in no orbital, as between the atoms. Most metals' empty p shells aren't projected on, so their neighbours' counts and shares take in part of that weight.", "These states are calculated without spin–orbit coupling, which would split Sb 5p."], "caution": "The crystal's structure or ground state is in some doubt; see the notes after the results.", "structure": {"cell": {"a": 10.306}, "sites": [["Cu", "12d", 0.25, 0.5, 0], ["Cu", "12e", 0.2222, 0, 0], ["Sb", "8c", 0.2286, 0.2286, 0.2286], ["S", "2a", 0, 0, 0], ["S", "24g", 0.1163, 0.1163, 0.635]], "relaxed_in": "r²SCAN", "starting_structure": "a measured one from the Crystallography Open Database"}, "values": {"filled_shells": {"Cu 3d": {"electrons_per_atom": 9.7, "centre_eV": -2.05, "lower_mark_eV": -3.9, "upper_mark_eV": -0.8}, "Sb 5s": {"electrons_per_atom": 1.8, "centre_eV": -8.95, "lower_mark_eV": -14.5, "upper_mark_eV": -2.5}, "Sb 5p": {"electrons_per_atom": 2.6, "centre_eV": null, "lower_mark_eV": null, "upper_mark_eV": -1.0}, "S 3p": {"electrons_per_atom": 4.8, "centre_eV": -3.9, "lower_mark_eV": -6.2, "upper_mark_eV": -0.6}}, "states_at_the_fermi_level_per_eV_per_atom": 0.6, "mean_states_per_eV_per_atom_in_ranges_from_the_fermi_level": {"−1.5 to 0 eV": 1.06, "−0.3 to 0 eV": 0.85, "0 to 0.3 eV": 0.22, "0 to 1.5 eV": 0.045}, "shares_at_the_fermi_level_percent": {"Cu 3d": 49, "S 3p": 43, "Sb 5p": 3, "the rest": 5}, "states_at_the_fermi_level_per_eV_per_atom_of_its_element": {"Cu 3d": 0.71, "Sb 5s": 0.019, "Sb 5p": 0.14, "S 3p": 0.57}}, "ground_state": {"method": "r²SCAN", "program": "our DFT code", "energy_above_hull_meV_per_atom": 12, "magnetic_order": "ferromagnetic"}, "notes_on_the_results": {"notes": ["Part of Sb 5p lies far down, among the s bands, which pull its lower mark down to −11.4 eV, and can pull its centre too, which comes out at −4.43 eV, so neither is given as a value.", "Within 1.5 eV of the Fermi level the density of states, per eV and atom and averaged over about 0.1 eV, is highest (1.46) at −1.20 eV. It stays above half of that from −2.43 to −0.08 eV, which reaches beyond those 1.5 eV. Unaveraged, it is under 0.002, as in a gap or a very light band, from about +0.17 to +1.47 eV.", "The remaining notes are on the crystal's structure and ground state.", "DFT often gives a metal weak moments that the real one lacks, so this one's may not be real.", "The Cu ions lie on a symmetry axis and, by a rough count from the net moment, may have their d level partly filled. Uniform strains that split it led to no clearly lower state, but no run started from a Jahn–Teller distortion that alternates from ion to ion. So r²SCAN could have missed a gap that needs such a distortion, or an order of the orbitals or charges.", "The ground state's Fermi level lies about 0.2 eV below a gap of about 1.3 eV, with 2 holes between them for every 29 atoms."]}, "run_times": {"this_property": ["Our DFT code, r²SCAN single point with density of states (29 atoms, 5×5×5 k-mesh, 9×9×9 k-mesh for the density of states, spin-polarised): 2.7 min on 16 vCPUs (AMD EPYC)."]}}